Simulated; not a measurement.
{"formula": "Mn3IrGe", "space_group": "P2_13", "property": "dilute substitutional solute", "of": {"solute": "W"}, "method": {"name": "r²SCAN supercell, relaxed in a fixed cell and corrected for its strain", "program": "dft", "known_error": "In pure non-magnetic metals, plain r²SCAN missed 22 measured heats of solution by 0.13 eV on average and up to 0.5, 32 changes of volume by 0.6 Å³ and up to 3.8, with transition metals' the worst, and 18 bindings with a vacancy by 0.07 eV and up to 0.2, and all three heats at saturation were 0.3 to 0.7 eV too high; no compound was checked; no magnet was checked in this functional."}, "notes": ["One atom of W took the place of one of Mn or Ge or Ir in a ferrimagnetic supercell of 60 atoms that repeats every 9.3 Å, and the atoms were relaxed in the fixed cell. Each of five unlike sites was calculated.", "The values leave out spin–orbit coupling.", "The remaining notes are on the crystal's structure and ground state.", "A non-collinear magnetic order, of which none was calculated, may be lower.", "r²SCAN can give a metal moments that are too large, or that the real one lacks, and can choose the wrong order.", "r²SCAN's large moments on Mn made several metals' volumes over 5% too large in our tests."], "caution": "The crystal's structure or ground state is in some doubt; see the notes after the results.", "structure": {"cell": {"a": 6.638}, "sites": [["Mn", "12b", 0.0472, 0.1314, 0.7937], ["Ir", "4a", 0.5642, 0.5642, 0.5642], ["Ge", "4a", 0.1891, 0.1891, 0.1891]], "relaxed_in": "r²SCAN", "starting_structure": "a calculated one from the Materials Project"}, "values": {"replaces": "Mn", "heat_of_solution_from_its_element_eV": 0.99, "chemical_potential_of_the_replaced_atom_for_that_heat_from_its_element_eV": -0.2, "heat_of_solution_at_saturation_eV": 0.99, "change_of_volume_Å3_per_solute_atom": 0.1, "solute_moment_μB": -0.2}, "ground_state": {"method": "r²SCAN", "program": "dft", "energy_above_hull_meV_per_atom": 0, "magnetic_order": "ferrimagnetic", "kind_of_order_is_decided_in_this_method": false}, "notes_on_the_results": {"notes": ["Its heat of solution on Mn is 0.99 eV, counted from bcc W (space group Im-3m). That is for the growth of the host that favours the solute most, with a chemical potential, counted from the element at 0 K, of −0.20 eV for Mn, in equilibrium with solid MnIrGe (structure by analogy). The heat would be 0.99 eV on Mn, 1.06 eV on Mn, 1.23 eV on Ge and 1.51 eV on Ir, in the growth that favours each. So those differences needn't be site preferences. The W prefers the site of Mn to that of Ge by 0.28 eV where the host is grown poorest in Mn, and the site of Mn to that of Ge by 0.23 eV where it is poorest in Ge or Ir. None of the compounds of W that were calculated would form first in that growth, so the heat at saturation is the same. The higher the heat at saturation, the less dissolves.", "With the W on Mn, relaxing moves the nearest atoms: 3 Ge by 0.02 Å inwards on average; 3 Ir by 0.03 Å outwards on average; 6 Mn by between 0.13 Å inwards and 0.03 Å outwards. The W ends 0.11 Å off the site, and as nearest neighbours has 3 Ge at 2.64 to 2.82 Å, 3 Ir at 2.67 to 2.91 Å and 6 Mn at 2.69 to 2.82 Å. By the cell's stress and the host's bulk modulus, each atom of W would hardly change the crystal's volume, by 0.1 Å³. The W has a moment of 0.20 μB, against the host's. It changes the crystal's net moment by −3.33 μB.", "On Mn the W would change the volume by +0.5 Å³, has next to no moment, and has 3 Ge at 2.63 to 2.85 Å, 6 Mn at 2.66 to 2.87 Å and 3 Ir at 2.76 to 2.88 Å. On Mn it would change the volume by +0.2 Å³, has a moment of 0.87 μB against the host's, and has 3 Ge at 2.70 to 2.89 Å, 6 Mn at 2.72 to 2.75 Å and 3 Ir at 2.72 to 2.82 Å. On Ge it would change the volume by +4.7 Å³, has a moment of 0.34 μB against the host's, and has 3 Ir at 2.52 Å and 9 Mn at 2.59 to 2.87 Å. On Ir it would change the volume by +3.6 Å³, has next to no moment, and has 3 Ge at 2.50 to 2.54 Å and 9 Mn at 2.64 to 2.90 Å.", "No site between the atoms was calculated. Each cell was relaxed again after the W had been pushed 0.3 Å off its place, so that no symmetry could hold it. That gained no more than 0.02 eV. A lower form may still have been missed. Zero-point motion and the entropy of vibrations are left out.", "The remaining notes are on the crystal's structure and ground state.", "The magnetic order is undecided, since the lowest states are too close to rank with confidence.", "In its magnetic order, a distortion strains the crystal by up to 1.6% and shifts atoms by up to 0.07 Å, which is averaged out in the structure that is given."]}, "run_times": {"this_property": ["Choice of a supercell: 2 s on 16 vCPUs (AMD EPYC).", "r²SCAN single point, 18 runs (spin-polarised): from 78 s (60 atoms, 3×3×3 k-mesh) to 25 min (60 atoms, 168 k-points) on 16 vCPUs, summing to 2.0 h.", "r²SCAN relaxation in a fixed cell, 15 runs (60 atoms, 3×3×3 k-mesh, spin-polarised): from 2.7 min to 10 min (both of those: 6 steps) on 16 vCPUs, summing to 83 min.", "Together these used 55 vCPU-hours.", "Its runs, timed or not, include those on the perfect crystal, but not any shared ones behind its elements' energies and its competing phases."]}}